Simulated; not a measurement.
{"formula": "CaPt4Sn", "space_group": "F-43m", "property": "orbital make-up of the electronic states", "method": {"name": "r²SCAN, with Löwdin's projections of the states", "program": "our DFT code", "known_error": "In our tests on 61 crystals, our DFT code and VASP agreed within 0.05 eV on a centre and 1 point on a share nine times in ten, but another choice of orbitals often changes a share by 10 to 60% of itself, and typically moves a centre by 0.1 eV, or by 0.3 for an early metal's d and 0.7 for a metal's p."}, "notes": ["Our DFT code projects the states on free atoms' orbitals, made orthogonal by Löwdin's method, and our own script averages over energy, so counts and shares are approximate.", "A shell's centre is the mean energy of the middle 80% of its filled states, over all its element's atoms, and its marks are the means around their 10% and 90% points. Its count includes its share of the bonds, so a formally empty shell has one too.", "Energies are from the Fermi level, and states are counted down to −12 eV, or −17 for Sn 5s and Sn 5p. A shell may have gaps between its marks, so its centre is a mean and needn't be a level. Weight in a distant band can pull a mark far out, and the centre too.", "Densities of states are of both spins, and are converged to about 5%, except beside narrow peaks and in dips. Those at the Fermi level are averaged over about 0.1 eV, so beside a steep edge they take in its tail.", "The rest of the states lies in shells that aren't named, such as most elements' outer s, or in no orbital, as between the atoms. Most metals' empty p shells aren't projected on, so their neighbours' counts and shares take in part of that weight.", "The empty d shell of Ca is projected on for the shares, and not for the counts.", "The d shell of Ca is wide enough to take in part of the neighbours' states, so its weight at the Fermi level can be too high.", "These states are calculated without spin–orbit coupling, which would split Pt 5d and Sn 5p."], "values": {"filled_shells": {"Pt 5d": {"electrons_per_atom": 9.1, "centre_eV": -3.34, "lower_mark_eV": -5.7, "upper_mark_eV": -1.2}, "Sn 5s": {"electrons_per_atom": 1.7, "centre_eV": -7.04, "lower_mark_eV": -9.3, "upper_mark_eV": -1.2}, "Sn 5p": {"electrons_per_atom": 2.5, "centre_eV": -4.23, "lower_mark_eV": -6.3, "upper_mark_eV": -0.9}}, "states_at_the_fermi_level_per_eV_per_atom": 0.6, "mean_states_per_eV_per_atom_in_ranges_from_the_fermi_level": {"−1.5 to 0 eV": 0.76, "−0.3 to 0 eV": 0.53, "0 to 0.3 eV": 0.59, "0 to 1.5 eV": 0.48}, "shares_at_the_fermi_level_percent": {"Pt 5d": 57, "Sn 5p": 20, "Ca 3d": 4, "Sn 5s": 1, "the rest": 18}, "states_at_the_fermi_level_per_eV_per_atom_of_its_element": {"Ca 3d": 0.16, "Pt 5d": 0.51, "Sn 5s": 0.025, "Sn 5p": 0.72}}, "structure": {"cell": {"a": 7.609}, "sites": [["Ca", "4a", 0, 0, 0], ["Pt", "16e", 0.6248, 0.6248, 0.6248], ["Sn", "4c", 0.25, 0.25, 0.25]], "relaxed_in": "r²SCAN", "starting_structure": "a calculated one from the Alexandria database"}, "ground_state": {"method": "r²SCAN", "program": "our DFT code", "energy_above_hull_meV_per_atom": 114, "magnetic_order": "none"}, "notes_on_the_results": {"notes": ["Within 1.5 eV of the Fermi level the density of states, per eV and atom and averaged over about 0.1 eV, is highest (1.46) at −1.35 eV. Within 1.5 eV of the Fermi level it is lowest (0.14) at +0.70 eV."]}, "run_times": {"this_property": ["Our DFT code, r²SCAN single point with density of states, 2 runs (6 atoms, 8×8×8 k-mesh, 15×15×15 k-mesh for the density of states): 27 to 30 s each on 4 vCPUs (AMD EPYC).", "Of these, the runs added for the analysis of the shells (methods run: r²SCAN) used 2.0 vCPU-minutes.", "Of these, the runs added for the analysis of the Fermi level (methods run: r²SCAN) used 1.8 vCPU-minutes.", "A calculation may also rest on runs that weren't added for it."]}}